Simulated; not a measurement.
{"property": "energy of a planar fault", "host": "Ag", "host_structure": "fcc", "fault": "coherent twin boundary on (1 1 1)", "condition": "+2% of biaxial strain", "series": ["The coherent twin boundary on (1 1 1) in fcc Ag, by biaxial strain"], "definition": "The energy is the excess over the perfect crystal, for each unit of the fault's area. The strain lies in the fault's plane, and the crystal is free along the normal.", "method": "r²SCAN, with plane waves and PAW, in a periodic cell of 16 atoms with no vacuum, and two boundaries in its 37 Å. The stacking defines the structure, so none was searched for. The atoms and the cell relaxed along the normal, keeping the threefold symmetry. The plane waves faded out smoothly about a cutoff of 420 eV, with Gaussian smearing of 0.2 eV, and energies are taken to zero width. It was relaxed on 21×21×2 k-points, and its energy is on 38×38×3. The DFT code's search for lower electronic states ran on each final structure, and included magnetic ones. PBEsol, RPBE and LDA repeated it as single points on r²SCAN's structures, at 330, 330 and 330 eV. The structures were scaled by 0.988 for PBEsol, 1.026 for RPBE and 0.975 for LDA, which brings the pure host to that functional's own volume. There is no spin–orbit coupling, and no vibration or temperature. Neighbours are listed out to 3.54 Å, or to 1.22 times the nearest one's distance if that is more.", "known_errors": "Against measured intrinsic faults in eight fcc metals, three of them from compilations, the median error was 7% (11 mJ/m²) in r²SCAN, 9% in PBEsol and 21% in RPBE. Other stackings weren't checked, nor any hcp metal but Co. Cells half as long again moved 14 faults' energies by 1.2 mJ/m² (0.5%) on average, and at most by 9 (2.5%). A metal's expansion is an estimate, corrected by the finer mesh's stress and a guessed stiffness, and can differ by 0.05 Å from its relaxed structure's. The effect of strain or of carriers hasn't been checked against measurements.", "fault_energy_mJ_per_m2": {"r2SCAN": 12.1, "PBEsol": 16.0, "RPBE": 8.2, "LDA": 19.0}, "agreement": "The methods agree on the sign. They span 10.8, or 78% of their mean size.", "at_the_fault_r2SCAN": {"energy_for_each_cell_of_the_plane_meV": 5.7, "area_of_that_cell_ang2": 7.59, "on_the_coarser_mesh_mJ_per_m2": 11.8, "expansion_along_the_normal_ang": 0.01, "layers_by_cubic_or_hexagonal_stacking": "cccchccccccchccc", "nearest_inequivalent_atoms": [{"element": "Ag", "height_ang": -4.66, "stacking": "cubic", "neighbours_ang": "6 Ag at 2.888, 6 Ag at 2.961", "bader_charge_e": 0.0}, {"element": "Ag", "height_ang": -2.33, "stacking": "cubic", "neighbours_ang": "3 Ag at 2.888, 3 Ag at 2.893, 6 Ag at 2.961", "bader_charge_e": 0.0}, {"element": "Ag", "height_ang": 0.0, "stacking": "hexagonal", "neighbours_ang": "6 Ag at 2.893, 6 Ag at 2.961", "bader_charge_e": 0.0}]}, "perfect_crystal_r2SCAN": {"space_group": "Fm-3m (225)", "unstrained_cell_to_which_the_indices_refer": {"a_ang": 4.105, "b_ang": 4.105, "c_ang": 4.105, "alpha": 90.0, "beta": 90.0, "gamma": 90.0}, "bulk_modulus_at_fixed_shape_and_sites_GPa": 103, "stress_xx_yy_zz_GPa_tension_positive": [2.8, 2.8, 0.0], "atoms": [{"element": "Ag", "neighbours_ang": "6 Ag at 2.887, 6 Ag at 2.961", "bader_charge_e": 0.0}]}, "structure_r2SCAN": {"space_group": "P6_3/mmc (194)", "cell_ang": [[2.961, 0.0, 0.0], [1.48, 2.564, 0.0], [0.0, 0.0, 37.27]], "atoms_ang": ["Ag 0.000 0.000 -0.017", "Ag 2.961 1.709 2.310", "Ag 1.480 0.855 4.638", "Ag 0.000 0.000 6.966", "Ag 2.961 1.709 9.300", "Ag 0.000 0.000 11.634", "Ag 1.480 0.855 13.962", "Ag 2.961 1.709 16.290", "Ag 0.000 0.000 18.618", "Ag 1.480 0.855 20.945", "Ag 2.961 1.709 23.273", "Ag 0.000 0.000 25.601", "Ag 1.480 0.855 27.935", "Ag 0.000 0.000 30.269", "Ag 2.961 1.709 32.597", "Ag 1.480 0.855 34.925"]}, "run_times": ["r²SCAN relaxation of the perfect crystal, in the DFT code (1 atoms): 11 s on 8 vCPUs (AMD EPYC).", "r²SCAN relaxation of a fault, with single points of it and of the perfect crystal, in the DFT code (16 atoms): 1,732 s on 16 vCPUs (Intel Xeon).", "PBEsol search for the perfect crystal's volume, in the DFT code (1 atoms): 5 s on 8 vCPUs (AMD EPYC).", "PBEsol single points on r²SCAN's structures, in the DFT code (16 atoms): 272 s on 16 vCPUs (Intel Xeon).", "RPBE search for the perfect crystal's volume, in the DFT code (1 atoms): 6 s on 8 vCPUs (AMD EPYC).", "RPBE single points on r²SCAN's structures, in the DFT code (16 atoms): 218 s on 16 vCPUs (AMD EPYC).", "LDA search for the perfect crystal's volume, in the DFT code (1 atoms): 4 s on 8 vCPUs (AMD EPYC).", "LDA single points on r²SCAN's structures, in the DFT code (16 atoms): 328 s on 16 vCPUs (Intel Xeon Platinum 8375C)."]}